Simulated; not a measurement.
{"formula": "Rb3Au3Bi2", "space_group": "R-3m", "property": "relaxed structure and formation energy", "method": {"name": "r²SCAN+rVV10", "program": "dft"}, "notes": ["A learned potential took the relaxation's first steps, and DFT finished it. No distortion of lower symmetry was looked for, except any that an order of spins or orbitals brings, so the crystal may be unstable against one.", "The values with spin–orbit coupling rest on a further run, with no atom moved. All the others leave it out. In our tests on four compounds of Pb, formation energies lay 0.12 eV per atom below measured enthalpies on average without the coupling, and 0.03 below with it.", "The hull is built from a list of measured and predicted phases of these elements, in the same method. Most of those were relaxed by a learned potential and then loosely by DFT, which in a few left the potential's cell as it was.", "In our tests the cohesive energies of 22 transition metals missed by 0.4 eV per atom on average, and a compound carries its elements' errors in proportion.", "Without spin–orbit coupling, which lowers free atoms of Tl, Pb, Bi and Po, the cohesive energy is too high.", "A label such as Rb1 counts that element's sites, in the structure's order.", "The formation energy is relative to bcc Rb, fcc Au and rhombohedral Bi.", "Our list of phases has no other structure of this formula, so none was compared.", "Without spin–orbit coupling, the gap in r²SCAN+rVV10 of a compound of Pb, Bi or Po can be far wider than the real one, as it is in PbTe and Bi₂Te₃.", "With spin–orbit coupling a gap in r²SCAN+rVV10 is usually too narrow, so it needn't be nearer the real one than the gap without."], "values": {"formation_energy_eV_per_atom": -0.408, "energy_above_hull_meV_per_atom": 0, "cohesive_energy_eV_per_atom": 2.79, "band_gap_eV": 1.13, "gap_is_direct": false, "least_direct_gap_eV": 1.4, "density_g_per_cm3": 7.95, "volume_Å3_per_atom": 33.04, "magnetic_order": "none", "formation_energy_with_spin_orbit_eV_per_atom": -0.375, "band_gap_with_spin_orbit_eV": 0.95, "least_direct_gap_with_spin_orbit_eV": 1.07, "dimensions_of_bonding": 3, "is_polar": false, "nearest_neighbours_Å": {"Au–Bi": 2.76, "Rb–Rb": 3.46, "Rb–Bi": 3.62}, "neighbours": {"Rb1": "6 Bi at 4.06 Å, 6 Au at 4.13 Å and 6 Rb at 4.20 Å", "Rb2": "4 Rb (1 at 3.46 and 3 at 4.20 Å), 4 Bi (1 at 3.62 and 3 at 3.72 Å) and 6 Au at 3.65 Å", "Au": "2 Bi at 2.76 Å (180° apart), 4 Au at 3.21 Å and 6 Rb (4 at 3.65 and 2 at 4.13 Å)", "Bi": "3 Au at 2.76 Å and 7 Rb (1 at 3.62, 3 at 3.72 and 3 at 4.06 Å)"}, "lowest_mixture_of_other_formulas": [{"formula": "Rb2Au3Bi2", "space_group": "C2/m", "share_of_atoms": 0.477, "formation_energy_eV_per_atom": -0.329, "structure_is_by_analogy": true}, {"formula": "Rb2AuBi", "space_group": "Cmcm", "share_of_atoms": 0.455, "formation_energy_eV_per_atom": -0.485, "structure_is_by_analogy": true}, {"formula": "RbAu5", "space_group": "P6/mmm", "share_of_atoms": 0.068, "formation_energy_eV_per_atom": -0.181, "structure_is_from": "the Materials Project"}], "energy_above_that_mixture_meV_per_atom": -18}, "structure": {"cell": {"a": 6.427, "c": 22.165}, "sites": [["Rb", "3a", 0, 0, 0], ["Rb", "6c", 0, 0, 0.4219], ["Au", "9d", 0.5, 0, 0.5], ["Bi", "6c", 0, 0, 0.2586]], "relaxed_in": "r²SCAN+rVV10", "before_relaxation": {"source": "a calculated one, made by putting other elements into a structure from the Materials Project or the Crystallography Open Database and relaxing it with the learned potential PET-OMat", "space_group": "R-3m", "cell": {"a": 6.747, "c": 22.331}, "sites": [["Rb", "3a", 0, 0, 0], ["Rb", "6c", 0, 0, 0.4204], ["Au", "9d", 0.5, 0, 0.5], ["Bi", "6c", 0, 0, 0.2551]]}}, "notes_on_the_results": {"notes": ["The relaxed crystal is itself among the listed phases, one built by analogy with a form of Rb₃Au₃Sb₂.", "No moments survive from a start with parallel spins.", "The band gap is indirect, from a point near k = (0.18, 0.41, 1) to the zone-boundary point k = (0, 0, 1.5). The least direct gap lies at the zone-boundary point k = (0, 0.5, 1). Here k is in the reciprocal axes of the conventional cell."], "on_the_method": {"known_error": "On compounds with a large volume per atom in our tests, it missed measured formation enthalpies by 0.06 eV per atom and volumes by 1.7% on average. Its competing phases and elements may have used any of our builds. Put on one zero, their energies agreed within 0.13 meV per atom in nine of ten, but about one magnetic run in fifty ended in another state."}}, "run_times": {"relaxation_and_ground_state": ["r²SCAN+rVV10 single point, 3 runs (8 atoms): from 7 s (25 k-points) to 11 s (36 k-points, spin-polarised) on 4 vCPUs (AMD EPYC), summing to 28 s.", "r²SCAN+rVV10 relaxation (8 atoms, 36 k-points, 5 steps): 11 s on 4 vCPUs (AMD EPYC).", "r²SCAN+rVV10 single point with band energies, 2 runs (8 atoms, 36 k-points): 13 s (bands at 49 k-points) and 15 s (bands at 36 k-points) on 4 vCPUs (AMD EPYC).", "r²SCAN+rVV10+SOC single point with band energies, 2 runs (8 atoms, 25 k-points): 6 s (bands at 10 k-points) and 9 s (with a search for the band edges over many further k-points) on 16 vCPUs (AMD EPYC).", "Together these used 8.5 vCPU-minutes."]}}